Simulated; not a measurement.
{"formula": "RbInH4", "space_group": "I4_1/a", "property": "Bader charges", "method": {"name": "r²SCAN, with Bader's analysis of the density", "program": "our DFT code", "known_error": "In our tests on over 100 crystals, our DFT code's and VASP's mean charges of an element differed by 0.01 e in the median, and by about 0.3 e at most, in perchlorates, where our DFT code's match a calculation with all the electrons."}, "notes": ["A Bader charge is not an oxidation state: in a salt it's usually smaller, and in an alloy it also counts how the atoms share the space.", "Our own script averages the atoms' charges, and gives any maximum of the density on a bond between two like atoms of a non-metal or metalloid to those atoms.", "The remaining notes are on the crystal's structure and ground state.", "The gap in r²SCAN is typically 20 to 30% too narrow, by our tests."], "structure": {"origin_choice": 2, "cell": {"a": 5.656, "c": 13.952}, "sites": [["Rb", "4a", 0, 0.25, 0.125], ["In", "4b", 0, 0.25, 0.625], ["H", "16f", 0.0636, -0.0014, 0.6959]], "relaxed_in": "r²SCAN", "starting_structure": "a calculated one, made by putting other elements into a structure from the Materials Project or the Crystallography Open Database and relaxing it with the learned potential PET-OMat"}, "values": {"mean_charges_e": {"Rb": 0.84, "In": 1.03, "H": -0.47}, "mean_basin_volumes_Å3": {"Rb": 29.7, "In": 25.4, "H": 14.1}}, "ground_state": {"method": "r²SCAN", "program": "our DFT code", "energy_above_hull_meV_per_atom": 33, "magnetic_order": "none"}, "run_times": {"this_property": ["Our DFT code, r²SCAN single point with Bader charges (12 atoms, 200 k-points): 15 s on 4 vCPUs (Intel Xeon)."]}}